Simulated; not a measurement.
{"formula": "C3H8N10O", "space_group": "P-1", "property": "Bader charges", "method": {"name": "r²SCAN+rVV10, with Bader's analysis of the density", "program": "our DFT code", "known_error": "In our tests on over 100 crystals, our DFT code's and VASP's mean charges of an element differed by 0.01 e in the median, and by about 0.3 e at most, in perchlorates, where our DFT code's match a calculation with all the electrons."}, "notes": ["Sites are numbered by element in the order of the structure's list, and are given only where an element's atoms differ by 0.05 e or more.", "A Bader charge is not an oxidation state: in a salt it's usually smaller, and in an alloy it also counts how the atoms share the space.", "Our own script averages the atoms' charges, and gives any maximum of the density on a bond between two like atoms of a non-metal or metalloid to those atoms.", "The remaining notes are on the crystal's structure and ground state.", "In a crystal of molecules, the gap in r²SCAN+rVV10 was typically 35 to 45% narrower than by G₀W₀ in our tests."], "structure": {"cell": {"a": 5.983, "b": 6.815, "c": 10.613, "alpha": 78.38, "beta": 89.49, "gamma": 65.55}, "sites": [["C", "2i", 0.0496, 0.2529, -0.0008], ["C", "2i", 0.2233, 0.7092, 0.1526], ["C", "2i", 0.4245, 0.8085, 0.6437], ["H", "2i", 0.094, 0.4346, 0.7121], ["H", "2i", 0.1255, 0.9533, 0.4055], ["H", "2i", 0.1326, 0.722, 0.4949], ["H", "2i", 0.1902, 0.7836, 0.8537], ["H", "2i", 0.2327, 0.1635, 0.7406], ["H", "2i", 0.2641, 0.2268, 0.1566], ["H", "2i", 0.3011, 0.6936, 0.2478], ["H", "2i", 0.3891, 0.2492, 0.0045], ["O", "2i", 0.2343, 0.8738, 0.7044], ["N", "2i", 0.0074, 0.2808, 0.8695], ["N", "2i", 0.1532, 0.7539, 0.9504], ["N", "2i", 0.1793, 0.296, 0.783], ["N", "2i", 0.2071, 0.2957, 0.4218], ["N", "2i", 0.2496, 0.2374, 0.0582], ["N", "2i", 0.2357, 0.7901, 0.4411], ["N", "2i", 0.3238, 0.7296, 0.0451], ["N", "2i", 0.3416, 0.2951, 0.5163], ["N", "2i", 0.3411, 0.2344, 0.3214], ["N", "2i", 0.4282, 0.7697, 0.5215]], "relaxed_in": "r²SCAN+rVV10", "starting_structure": "a measured one from the Crystallography Open Database"}, "values": {"mean_charges_e": {"C": 1.55, "H": 0.45, "O": -1.3, "N": -0.7}, "charges_of_unlike_sites_e": {"C1": 1.74, "C2": 1.07, "C3": 1.84, "H1": 0.44, "H2": 0.44, "H3": 0.45, "H4": 0.57, "H5": 0.45, "H6": 0.53, "H7": 0.21, "H8": 0.53, "N1": -0.96, "N2": -0.92, "N3": -0.7, "N4": -0.16, "N5": -1.38, "N6": -0.71, "N7": -0.79, "N8": -0.1, "N9": -0.77, "N10": -0.49}, "mean_basin_volumes_Å3": {"C": 5.9, "H": 3.1, "O": 17.6, "N": 13.2}}, "ground_state": {"method": "r²SCAN+rVV10", "program": "our DFT code", "energy_above_hull_meV_per_atom": 272, "magnetic_order": "none"}, "notes_on_the_results": {"notes": ["The remaining notes are on the crystal's structure and ground state.", "Its volume ends 6% smaller than in the measured structure from which it began. The calculation leaves out thermal and zero-point expansion."]}, "run_times": {"this_property": ["Our DFT code, r²SCAN+rVV10 single point with Bader charges (44 atoms, 120 k-points): 14 s on 16 vCPUs (AMD EPYC)."]}}